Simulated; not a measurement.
{"material": "amorphous SiO₂/largely crystalline HfO₂ with an oxide layer of 50% Sn and 50% Sr", "family": "dipole layers between amorphous silica and largely crystalline hafnia", "design": {"dopant": "Sr", "codopant": "Sn", "share": 50}, "added_cations_1e14_per_cm2": {"Sn": 3.63, "Sr": 3.63}, "method": "Learned potentials made this structure. NEP89 quenched the two films, and PET-MAD relaxed them, and then, with every mass set to 25 u, melted the middle of the stack at 5000 K, held it at 3200 K for 4.5 ps, cooled it to 1400 K in 9 ps and then to 100 K, and relaxed it. r²SCAN at 500 eV (PAW, Γ point, dipole correction) then relaxed it for up to 12 steps, towards 0.12 eV/Å. Atoms tagged 0 stayed where the potentials put them, and those tagged 2 moved as one body. The undoped stacks' and crystalline oxides' values were calculated beforehand in the DFT code, with the same PAW files. A threshold shift is the vacuum step of a blank, which is the same stack with a layer of HfO₂, less this stack's.", "check_against_measurements": "This method missed its check: for six elements, differences between mean shifts were 0.32 V off, where 0.25 was allowed and predicting no change gives 0.44. That supports a large change's direction, and not its size. The other quantities are unchecked. No measured shift was compared for Sn. Measured with Sr alone, in other stacks: the most negative of five caps of unknown dose (Kirsch et al., Applied Physics Letters, 2008), whose shifts were 0.25 to 0.6 V in size (Sivasubramani et al., VLSI Symposium 2007).", "limits": "There is no silicon channel, gate metal or fixed charge, and the layer was put at the interface by hand. The potentials have no explicit long-range electrostatics. PET-MAD's energies favour large dipoles more than r²SCAN's do, so it probably exaggerates differences between layers. The slab's free faces can set its gap. The melt's height is fixed by an assumed volume for each oxide, which the added thickness mostly repeats.", "note": "This is one small glass. Its step scatters from glass to glass by 0.6 to 1.2 V, depending on the layer, so only the mean of many is a prediction. A state's shares are as the DFT code divides it among the atoms, and another division would give other shares.", "zero_of_the_shifts": "The blank only adds HfO₂ to HfO₂, which should shift nothing, yet its vacuum step lies 0.26 ± 0.05 V from that of the stack with no layer, for an unknown cause. So the zero of these shifts is unsure by about that much, and those from the blank were mostly more negative than the measured ones.", "threshold_shift_of_all_cells_V": {"mean": -0.624, "standard_error": 0.077, "cells": 123, "mean_from_the_stack_with_no_layer": -0.378}, "r2SCAN": {"vacuum_step_hafnia_less_silica_eV": -1.194, "slab_gap_eV": 3.446, "highest_filled_state_shares": {"O": 0.94, "Si": 0.01, "Hf": 0.01, "Sn": 0.02, "Sr": 0.02}, "lowest_empty_state_shares": {"O": 0.61, "Si": 0.09, "Hf": 0.05, "Sn": 0.2, "Sr": 0.05}, "threshold_shift_V": -0.188, "largest_force_left_eV_per_angstrom": 0.203, "dopants": {"Sn": {"effective_coordination_number": 5.3, "oxygen_bond_angstrom": 2.044, "share_of_its_oxygens_on_Si": 0.47, "share_of_its_oxygens_on_Hf": 0.42}, "Sr": {"effective_coordination_number": 5.12, "oxygen_bond_angstrom": 2.573, "share_of_its_oxygens_on_Si": 0.42, "share_of_its_oxygens_on_Hf": 0.53}}, "Si_O_Si_bridges": 43, "oxygens_on_one_Si": 10, "O_O_bonds": 0}, "structure_from_the_learned_potentials": {"cell_angstrom": [10.5, 10.5, 29.0], "elements": "O O O O O O O O Si O Si O O O Si O Si O O Si O Si O O Si Si Si O O O Si O O O Si O Si O O O Si O O O O O O O O Si Si Si Si O Si O O O O Si O O Si O Si O Si O O O Si Si Hf O O Hf Hf O O O O Hf O O O O O Hf O Hf O O O O Hf O O Hf O Hf O Hf O O O O O O Hf O O O O Hf Hf Hf O Hf O O Hf O O O Hf O Hf O O O Hf Hf O O Hf O Hf O O O Hf O Hf O O O O O O Sn Sr O O O O O O Sn Sr Sr Sn O Sn Sr", "tags": "00101010110110110010100000011110010101010110100010100010111100111010101121212222121221211112112121121212221122221211212211212212212211211112121111111111111111111111", "positions_angstrom": [[5.346, 7.885, 5.449], [6.791, 5.822, 5.85], [6.501, 10.113, 10.155], [0.037, 2.566, 6.665], [4.954, 6.353, 11.002], [3.437, 4.273, 8.084], [7.713, 6.417, 11.655], [1.665, 0.792, 5.697], [4.095, 7.795, 11.238], [7.567, 1.887, 10.435], [1.586, 2.216, 6.459], [7.069, 5.061, 9.624], [0.868, 9.904, 10.994], [2.336, 8.826, 7.195], [7.66, 0.54, 9.48], [1.548, 3.765, 9.449], [7.77, 0.373, 6.298], [4.191, 5.452, 5.825], [7.468, 2.989, 12.889], [1.474, 7.513, 7.672], [6.48, 0.559, 12.538], [8.383, 5.905, 6.119], [7.542, 0.557, 7.893], [5.347, 9.317, 7.645], [9.937, 8.491, 5.909], [5.214, 8.133, 8.76], [2.143, 9.734, 5.834], [2.5, 7.841, 11.682], [5.056, 8.84, 12.066], [3.99, 8.414, 9.735], [10.114, 0.514, 10.944], [5.153, 6.782, 7.845], [8.458, 3.424, 7.984], [1.031, 4.183, 12.013], [2.932, 2.97, 8.899], [9.23, 4.355, 14.281], [5.375, 6.476, 6.248], [7.817, 8.863, 12.107], [8.534, 5.994, 7.744], [4.735, 5.902, 13.552], [9.028, 3.075, 6.486], [9.804, 9.645, 18.94], [9.654, 4.527, 10.007], [8.937, 9.77, 5.998], [10.153, 7.64, 11.298], [9.098, 7.178, 5.372], [3.725, 9.862, 5.393], [1.899, 6.135, 6.892], [9.169, 10.469, 9.752], [8.52, 4.809, 8.854], [6.46, 9.635, 11.723], [2.922, 4.879, 6.653], [5.168, 9.394, 6.017], [10.449, 7.977, 7.363], [8.309, 8.448, 16.38], [0.84, 8.941, 5.13], [6.552, 7.719, 9.637], [8.285, 1.945, 15.133], [9.078, 0.781, 12.246], [0.441, 3.646, 10.587], [6.382, 10.398, 5.584], [2.355, 1.893, 7.845], [1.081, 8.222, 10.796], [3.751, 2.564, 10.192], [7.64, 1.627, 12.059], [8.192, 1.866, 5.79], [7.909, 3.381, 14.457], [2.261, 3.598, 5.861], [1.438, 7.572, 9.331], [8.988, 4.465, 5.634], [8.779, 7.534, 12.225], [6.591, 6.335, 10.495], [3.979, 2.331, 23.445], [0.595, 0.529, 16.394], [2.69, 4.084, 23.815], [5.47, 7.512, 17.903], [1.313, 4.082, 22.345], [0.191, 9.333, 22.049], [7.971, 5.826, 21.854], [7.965, 9.328, 21.854], [4.032, 4.132, 19.379], [3.976, 9.331, 23.446], [4.449, 2.719, 16.894], [5.444, 5.832, 22.047], [5.13, 7.581, 23.866], [1.297, 5.91, 18.276], [2.717, 9.331, 21.862], [5.535, 4.063, 18.006], [6.727, 7.644, 20.203], [0.367, 7.774, 18.612], [6.878, 2.537, 18.044], [7.935, 7.58, 23.806], [3.976, 7.243, 19.299], [9.88, 7.911, 16.674], [1.312, 7.584, 22.347], [6.78, 4.27, 15.221], [2.684, 0.581, 23.817], [3.314, 9.405, 19.629], [1.574, 7.569, 20.254], [3.981, 5.831, 23.443], [7.675, 7.038, 15.749], [6.564, 4.082, 22.34], [7.328, 0.548, 20.069], [10.376, 7.584, 23.87], [5.132, 4.081, 23.868], [2.687, 7.584, 23.818], [0.943, 5.86, 14.723], [9.759, 2.103, 18.542], [9.224, 9.331, 23.438], [2.721, 5.835, 21.862], [0.194, 2.333, 22.049], [5.44, 9.333, 22.05], [1.552, 4.012, 20.176], [9.226, 2.332, 23.439], [2.735, 2.265, 16.022], [0.229, 4.041, 18.033], [5.127, 0.582, 23.87], [3.01, 2.313, 19.822], [7.934, 0.584, 23.803], [10.374, 0.582, 23.867], [0.574, 0.616, 18.355], [6.73, 4.047, 20.212], [7.937, 4.084, 23.816], [9.252, 4.266, 19.595], [6.557, 0.583, 22.338], [7.968, 2.34, 21.855], [8.004, 9.18, 19.732], [0.196, 5.834, 22.054], [10.378, 4.08, 23.869], [5.158, 7.943, 15.983], [1.311, 0.582, 22.345], [9.226, 5.83, 23.441], [8.325, 9.823, 15.557], [4.734, 5.587, 16.893], [6.56, 7.583, 22.337], [4.136, 0.733, 19.902], [2.685, 5.756, 19.76], [1.004, 3.498, 16.224], [1.577, 0.626, 20.198], [2.719, 2.329, 21.863], [7.97, 5.766, 19.769], [5.441, 2.333, 22.049], [8.035, 2.481, 19.627], [3.334, 0.533, 15.315], [4.78, 9.396, 18.272], [0.641, 9.826, 13.946], [1.849, 9.242, 18.179], [9.218, 7.264, 13.704], [9.263, 7.329, 19.675], [0.848, 3.943, 14.124], [5.859, 0.581, 16.653], [0.427, 2.015, 13.86], [2.011, 2.161, 18.099], [2.799, 3.187, 14.17], [7.4, 8.714, 17.75], [0.22, 1.991, 10.718], [6.723, 5.816, 18.255], [9.84, 0.58, 14.782], [2.109, 8.938, 15.589], [2.305, 0.807, 12.934], [9.556, 6.126, 15.313], [9.46, 5.153, 17.081], [5.695, 6.101, 15.168], [3.728, 4.3, 12.092]]}, "structure_after_r2SCAN": {"cell_angstrom": [10.5, 10.5, 29.0], "elements": "O O O O O O O O Si O Si O O O Si O Si O O Si O Si O O Si Si Si O O O Si O O O Si O Si O O O Si O O O O O O O O Si Si Si Si O Si O O O O Si O O Si O Si O Si O O O Si Si Hf O O Hf Hf O O O O Hf O O O O O Hf O Hf O O O O Hf O O Hf O Hf O Hf O O O O O O Hf O O O O Hf Hf Hf O Hf O O Hf O O O Hf O Hf O O O Hf Hf O O Hf O Hf O O O Hf O Hf O O O O O O Sn Sr O O O O O O Sn Sr Sr Sn O Sn Sr", "tags": "00101010110110110010100000011110010101010110100010100010111100111010101121212222121221211112112121121212221122221211212211212212212211211112121111111111111111111111", "positions_angstrom": [[5.346, 7.885, 5.449], [6.791, 5.822, 5.85], [6.56, 10.042, 10.196], [0.037, 2.566, 6.665], [4.941, 6.37, 10.957], [3.437, 4.273, 8.084], [7.756, 6.356, 11.571], [1.665, 0.792, 5.697], [4.119, 7.809, 11.199], [7.601, 1.813, 10.425], [1.586, 2.216, 6.459], [7.04, 5.026, 9.584], [0.974, 9.905, 10.722], [2.336, 8.826, 7.195], [7.682, 0.471, 9.468], [1.571, 3.785, 9.436], [7.77, 0.373, 6.298], [4.191, 5.452, 5.825], [7.677, 2.881, 12.868], [1.474, 7.513, 7.672], [6.589, 0.474, 12.569], [8.383, 5.905, 6.119], [7.542, 0.557, 7.893], [5.347, 9.317, 7.645], [9.937, 8.491, 5.909], [5.214, 8.133, 8.76], [2.143, 9.734, 5.834], [2.534, 7.849, 11.664], [5.095, 8.802, 12.076], [4.011, 8.491, 9.734], [10.181, 0.454, 10.788], [5.153, 6.782, 7.845], [8.458, 3.424, 7.984], [1.007, 4.07, 11.954], [2.932, 2.97, 8.899], [9.476, 3.987, 14.413], [5.375, 6.476, 6.248], [7.868, 8.733, 12.183], [8.534, 5.994, 7.744], [5.208, 5.33, 13.329], [9.028, 3.075, 6.486], [10.244, 9.123, 18.492], [9.663, 4.539, 9.984], [8.937, 9.77, 5.998], [10.145, 7.682, 11.11], [9.098, 7.178, 5.372], [3.725, 9.862, 5.393], [1.899, 6.135, 6.892], [9.185, 10.376, 9.661], [8.52, 4.809, 8.854], [6.544, 9.543, 11.76], [2.922, 4.879, 6.653], [5.168, 9.394, 6.017], [10.449, 7.977, 7.363], [8.6, 8.097, 15.927], [0.84, 8.941, 5.13], [6.555, 7.698, 9.622], [8.512, 1.533, 14.911], [9.168, 0.635, 12.128], [0.422, 3.604, 10.522], [6.382, 10.398, 5.584], [2.355, 1.893, 7.845], [1.117, 8.224, 10.733], [3.725, 2.458, 10.169], [7.743, 1.523, 12.031], [8.192, 1.866, 5.79], [8.139, 3.032, 14.458], [2.261, 3.598, 5.861], [1.518, 7.506, 9.312], [8.988, 4.465, 5.634], [8.875, 7.416, 12.138], [6.589, 6.305, 10.464], [4.433, 1.784, 22.907], [0.751, -0.027, 15.923], [3.144, 3.537, 23.277], [5.899, 7.081, 17.638], [1.768, 3.536, 21.807], [0.646, 8.786, 21.51], [8.426, 5.279, 21.316], [8.42, 8.781, 21.316], [4.538, 3.548, 18.937], [4.43, 8.784, 22.908], [4.906, 2.248, 16.434], [5.899, 5.285, 21.509], [5.584, 7.034, 23.328], [1.959, 5.384, 17.785], [3.172, 8.784, 21.324], [6.084, 3.56, 17.532], [7.176, 7.105, 19.627], [0.763, 7.122, 18.109], [7.353, 1.971, 17.553], [8.39, 7.033, 23.268], [4.469, 6.842, 19.084], [10.205, 7.659, 16.184], [1.767, 7.037, 21.809], [7.021, 3.838, 15.335], [3.139, 0.034, 23.278], [3.628, 8.876, 19.148], [2.001, 7.044, 19.722], [4.436, 5.284, 22.905], [8.015, 6.61, 15.442], [7.019, 3.536, 21.802], [7.751, 0.028, 19.598], [10.83, 7.037, 23.332], [5.586, 3.535, 23.329], [3.142, 7.037, 23.28], [1.253, 5.505, 14.551], [10.264, 1.596, 18.158], [9.678, 8.784, 22.9], [3.176, 5.288, 21.323], [0.648, 1.786, 21.511], [5.894, 8.786, 21.512], [2.001, 3.481, 19.597], [9.68, 1.785, 22.9], [3.162, 1.892, 15.623], [0.747, 3.596, 17.861], [5.582, 0.035, 23.331], [3.539, 1.722, 19.305], [8.389, 0.037, 23.265], [10.829, 0.035, 23.329], [0.993, 0.047, 17.847], [7.202, 3.538, 19.637], [8.392, 3.538, 23.278], [9.732, 3.686, 19.27], [7.012, 0.036, 21.799], [8.422, 1.793, 21.316], [8.486, 8.681, 19.258], [0.651, 5.287, 21.516], [10.833, 3.534, 23.331], [5.593, 7.534, 15.664], [1.765, 0.036, 21.807], [9.68, 5.283, 22.902], [8.5, 9.426, 15.05], [4.988, 5.231, 16.748], [7.014, 7.036, 21.799], [4.62, 0.171, 19.484], [3.312, 5.227, 19.22], [1.339, 3.068, 15.99], [2.066, 0.029, 19.675], [3.174, 1.782, 21.325], [8.524, 5.267, 19.172], [5.896, 1.786, 21.511], [8.493, 1.922, 19.144], [3.526, 0.185, 14.79], [5.096, 8.91, 17.801], [0.783, 9.517, 13.371], [2.202, 8.659, 17.618], [9.544, 6.92, 13.464], [9.734, 6.879, 19.348], [1.07, 3.579, 13.978], [6.262, 0.04, 16.219], [0.638, 1.703, 13.542], [2.526, 1.488, 17.592], [3.024, 2.903, 13.82], [7.762, 8.365, 17.32], [0.166, 1.962, 10.524], [7.218, 5.315, 17.714], [10.038, 0.209, 14.342], [2.214, 8.554, 15.013], [2.585, 0.644, 12.506], [9.903, 5.831, 15.148], [10.034, 5.204, 17.207], [5.99, 5.701, 14.993], [3.753, 4.233, 11.889]]}, "run_times": ["melt and quench of 2 cells with the learned potential PET-MAD, 64 runs (164 atoms): 2,154 to 6,388 s each on 4 vCPUs (AMD EPYC, Intel Xeon).", "r²SCAN relaxation, 127 runs (164 atoms): 113 to 1,072 s each on 16 vCPUs (AMD EPYC, Intel Xeon).", "HSE06 single point, 3 runs (164 atoms): 432 to 1,224 s each on 16 vCPUs (AMD EPYC, Intel Xeon)."]}